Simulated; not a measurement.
{"case": "Y in place of Pt at the interface of PtSi(110) on Si(111)", "method": "The results below are calculated by density functional theory, and not measured. Each follows the name of its functional. The learned potential PET-MAD relaxed 243 starting structures. From its lowest and undistorted sites, r²SCAN in our DFT code (PAW, 500 eV, Gaussian smearing of 0.1 eV) relaxed 22 to 0.02 eV/Å on a shifted 3×2 k-mesh, and gave the listed sites' values on 6×4. The slab has a dipole correction. Its two ends are held, at the distance that PET-MAD's relaxation or else the clean cell gave, unless r²SCAN's stress across it was over 0.3 GPa and so reset that. HSE06, also in our DFT code, ran on the whole cell at r²SCAN's structures. Its value is its difference from r²SCAN on 3×2, added to r²SCAN's. Taking that on 2×1 instead moves the energies and shifts that are given by up to 0.02 eV. For 1 of HSE06's sites our DFT code warned that a state with a gap or unpaired electrons might lie lower, which wasn't pursued. Band edges are the bulk crystal's in the same functional, placed in the cell by the potential at its atoms. For the lower density, only each region's lowest site, and any undistorted rival of a distorted one, were relaxed again by r²SCAN in a wider cell, with spin where they had it and values on 3×3. The meshes leave a change of under about 0.03 eV between the densities unresolved. A site has spin only where a moment is given. Nothing has spin–orbit coupling.", "check_against_measurements": "This method failed its check against measurements: r²SCAN missed 14 segregation and partition energies at silicides and germanides by 0.46 eV (root mean square), against 0.28 eV for guessing zero, though nearly all of those rest on one study each and about half weren't at equilibrium. Its shifts at the lowest site missed 22 measured changes in the effective barrier, mostly at unknown densities of dopant, by 0.26 eV, against 0.29 eV for guessing no change, and had the right sign for only 11 of the 15 that were 0.1 eV or more. No measurement tested the segregation energy from the semiconductor's interior, which site is lowest, the barriers themselves, or any value in HSE06 or at the lower density.", "numerical_checks": "In 24 cases at contacts, r²SCAN single points in VASP came within 0.08 eV of our DFT code's for one segregation energy each and any shift, and a finer k-mesh moved those by up to 0.04 eV. A longer search found no lower site for that energy but for a form of Se in Si that only a dense sheet can take. A slab thinner by a fifth moved four dopants' energies at one contact by up to 0.07 eV from the semiconductor's interior and 0.13 eV from the metal's.", "limits": "This is one ordered interface at 0 K, with one dopant atom in each cell. It has no steps, dislocations, vacancies, clusters or second phases, which can dominate a real sample, and nothing tests whether so much of the dopant would dissolve.", "interface": "Calculated figures here are r²SCAN's, unless another method is named. PtSi (MnP type, space group Pnma, with a = 5.61, b = 3.61 and c = 5.95 Å before straining) is laid with its (110) face on Si(111), and its [0 0 1] direction along the semiconductor's [1 0 −1]. The semiconductor has r²SCAN's own lattice, and the contact is strained to fit it, by −2.9% along that direction and −0.1% across it. That leaves it under a mean compression of 2.8 GPa, which a relaxed film lacks. That stress raises a dopant's energy inside the contact by about 0.09 eV for each 5 Å³ that it adds, and does the opposite for one that shrinks the crystal. This orientation was picked because it fits a small cell, and needn't be the one in which a real film grows. Inside the contact, atoms have relaxed 0.09 Å (root mean square) off the strained crystal's sites. The Si ends in a plane of 6 Si. The next plane has 6 Si, and the one over it 5 Pt. At the interface, 3 Si and 1 Pt lie off the contact's own sites, and are counted with it. The bonds from the semiconductor to the contact, up to 1.2 times the sum of the covalent radii, are 6 Si–Si of 2.29 to 2.46 Å. The contact lacks 1 Pt, whose site 3.7 Å over the boundary is empty. The slab has 29 Å of the semiconductor under 16 Å of the contact. The contact's far face is held on the strained crystal's sites, and is bare. Hydrogen closes every bond of the semiconductor's far face. The learned potential PET-MAD searched over where each crystal ends and how the two lie, with single atoms of Pt and Si added or removed, and r²SCAN relaxed 10 of its lowest structures. The lowest of those was taken. Short anneals with that potential then found no lower arrangement of the same atoms, and in r²SCAN another is only 0.17 eV higher. The search may have missed a lower structure, and kept only abrupt ones, so any mixing or further reaction of the two crystals is left out. The structure wasn't compared with a measured one.", "definitions": "The segregation energy is that of the cell with Y on the lowest site found at the interface, less that with it on the lowest found in one side's interior, both in place of Pt. It is negative where the dopant prefers the interface, which reaches from about 3.1 Å under the boundary to 3.6 Å over it. The boundary is the height at which Si, below, meets PtSi. The energies in sites count from that lowest site at the interface. Every cell is neutral and has one dopant, so in an interior too the dopants form a sheet. Its carriers can pass to the other side, 1 to 2 nm away, so that reference isn't a bulk crystal's at a set Fermi level. The shift is the doped cell's barrier for electrons less the clean cell's, from the electrostatic potential at the deep atoms of each side, so that it includes any band bending in the first 1 to 2 nm. The barrier for holes changes by as much the other way. A barrier lies between the Fermi level and a band edge of bulk Si, and is negative where the Fermi level is in that band. Y was also tried in place of Si or as an interstitial, with DFT only where the potential put that near the lowest. Sites that replace different atoms are compared at the chemical potentials that the crystals Si and PtSi set.", "warnings": ["Some of these results are doubtful; see the notes after them."], "dopant_density_in_1e14_per_cm2": 1.3, "segregation_energy_eV": {"from the interior of PtSi": {"r2SCAN": -1.7, "HSE06": -1.87}}, "electron_barrier_shift_eV": {"r2SCAN": -0.14, "HSE06": -0.16}, "lowest_site_at_the_interface": {"relaxed_in": "r2SCAN", "place": "the second atomic layer of PtSi", "sort": "in place of Pt", "height_over_the_boundary_A": 1.0, "neighbours": "9 Si at 2.86 to 3.18 Å and 3 Pt at 3.00 to 3.32 Å", "replaces_atom": 135, "moved_off_that_site_A": 1.1, "largest_move_of_another_atom_A": 1.5}, "barriers_eV": {"r2SCAN": {"clean": {"for electrons": 0.39, "for holes": 0.38}, "doped": {"for electrons": 0.25, "for holes": 0.52}}, "HSE06": {"clean": {"for electrons": 0.56, "for holes": 0.59}, "doped": {"for electrons": 0.4, "for holes": 0.75}}}, "at_a_lower_density_in_r2SCAN": {"dopant_density_in_1e14_per_cm2": 0.65, "segregation_energy_eV": {"from the interior of PtSi": -1.93}, "electron_barrier_shift_eV": -0.03, "neighbours_at_the_interface": "9 Si at 2.86 to 3.22 Å and 4 Pt at 3.03 to 3.57 Å"}, "over_all_sorts_of_site_in_r2SCAN": {"lowest_sort": {"at the interface": "in place of Si", "inside Si": "in place of Si", "inside PtSi": "in place of Si"}, "segregation_energy_eV": {"from the interior of Si": -4.38, "from the interior of PtSi": -1.09}, "electron_barrier_shift_eV": -0.17}, "sites": [{"relaxed_in": "r2SCAN", "place": "the interior of Si", "sort": "in place of Si", "height_over_the_boundary_A": -14.0, "neighbours": "6 Si at 2.73 to 3.31 Å", "replaces_atom": 64, "moved_off_that_site_A": 0.8, "largest_move_of_another_atom_A": 1.1, "counts_as_the_interface": false, "energy_eV": {"r2SCAN": 3.75}}, {"relaxed_in": "r2SCAN", "place": "the interface", "sort": "in place of Si", "height_over_the_boundary_A": 0.7, "neighbours": "9 Si at 2.89 to 3.35 Å and 5 Pt at 3.03 to 3.51 Å", "replaces_atom": 129, "moved_off_that_site_A": 1.8, "largest_move_of_another_atom_A": 1.3, "counts_as_the_interface": true, "energy_eV": {"r2SCAN": -0.63, "HSE06": -0.56}, "electron_barrier_shift_eV": {"r2SCAN": -0.17, "HSE06": -0.19}}, {"relaxed_in": "r2SCAN", "place": "the second atomic layer of PtSi", "sort": "in place of Pt", "height_over_the_boundary_A": 1.0, "neighbours": "9 Si at 2.86 to 3.18 Å and 3 Pt at 3.00 to 3.32 Å", "replaces_atom": 135, "moved_off_that_site_A": 1.1, "largest_move_of_another_atom_A": 1.5, "counts_as_the_interface": true, "energy_eV": {"r2SCAN": 0.0, "HSE06": 0.0}, "electron_barrier_shift_eV": {"r2SCAN": -0.14, "HSE06": -0.16}}, {"relaxed_in": "r2SCAN", "place": "the second atomic layer of PtSi", "sort": "in place of Pt", "height_over_the_boundary_A": 1.2, "neighbours": "3 Pt at 2.93 to 3.17 Å and 9 Si at 2.94 to 3.39 Å", "replaces_atom": 135, "moved_off_that_site_A": 0.9, "largest_move_of_another_atom_A": 1.3, "counts_as_the_interface": true, "energy_eV": {"r2SCAN": 0.32}, "electron_barrier_shift_eV": {"r2SCAN": -0.07}}, {"relaxed_in": "r2SCAN", "place": "the second atomic layer of PtSi", "sort": "in place of Pt", "height_over_the_boundary_A": 1.3, "neighbours": "8 Si at 2.92 to 3.35 Å and 3 Pt at 3.04 to 3.14 Å", "replaces_atom": 135, "moved_off_that_site_A": 0.8, "largest_move_of_another_atom_A": 1.2, "counts_as_the_interface": true, "energy_eV": {"r2SCAN": 0.33}, "electron_barrier_shift_eV": {"r2SCAN": -0.16}}, {"relaxed_in": "r2SCAN", "place": "the second atomic layer of PtSi", "sort": "in place of Pt", "height_over_the_boundary_A": 1.4, "neighbours": "8 Si at 2.76 to 3.36 Å and 2 Pt at 3.18 to 3.28 Å", "replaces_atom": 149, "moved_off_that_site_A": 1.0, "counts_as_the_interface": true, "energy_eV": {"r2SCAN": 0.43}, "electron_barrier_shift_eV": {"r2SCAN": -0.17}}, {"relaxed_in": "r2SCAN", "place": "the interior of PtSi", "sort": "in place of Si", "height_over_the_boundary_A": 6.8, "neighbours": "8 Pt at 2.78 to 3.42 Å and 5 Si at 2.79 to 3.11 Å", "replaces_atom": 160, "moved_off_that_site_A": 0.8, "largest_move_of_another_atom_A": 1.4, "counts_as_the_interface": false, "energy_eV": {"r2SCAN": 0.47}}, {"relaxed_in": "r2SCAN", "place": "the interior of PtSi", "sort": "in place of Si", "height_over_the_boundary_A": 7.0, "neighbours": "8 Pt at 2.79 to 3.55 Å and 7 Si at 2.86 to 3.52 Å", "replaces_atom": 145, "moved_off_that_site_A": 0.6, "largest_move_of_another_atom_A": 1.0, "counts_as_the_interface": false, "energy_eV": {"r2SCAN": 0.54}}, {"relaxed_in": "r2SCAN", "place": "the interior of PtSi", "sort": "in place of Pt", "height_over_the_boundary_A": 8.1, "neighbours": "7 Si at 2.68 to 3.13 Å and 5 Pt at 2.85 to 3.28 Å", "replaces_atom": 187, "moved_off_that_site_A": 0.5, "counts_as_the_interface": false, "energy_eV": {"r2SCAN": 1.7, "HSE06": 1.87}}], "change_in_an_electrons_potential_energy": {"about": "In r²SCAN, with the dopant on that lowest site: the median over the other atoms in slices of 4 Å, against the deep atoms of Si.", "height_over_the_boundary_A": [-30, -27, -23, -18, -14, -10, -6, -2, 2, 6, 10, 14, 16], "eV": [0.0, 0.0, 0.0, 0.0, 0.0, 0.0, 0.0, 0.02, 0.24, 0.1, 0.13, 0.15, 0.15]}, "structures": {"about": "Cartesian positions in Å, both relaxed in r²SCAN. The doped one has the lowest site at the interface, and began from PET-MAD's relaxed structure. Atoms count from 1.", "cell": [[0.0, 6.6678, 0.0], [-11.5489, 0.0, 0.0], [0.0, 0.0, 61.2814]], "boundary_z": 38.18, "held_atoms": [1, 2, 8, 9, 15, 16, 22, 23, 29, 30, 36, 37, 43, 44, 45, 46, 47, 48, 179, 180, 181, 182, 183, 184, 185, 203, 204, 205, 206, 207, 208, 209], "clean": ["Si -3.852 2.207 7.995", "Si -1.927 3.318 8.755", "Si -1.927 3.312 11.110", "Si -0.002 4.423 11.896", "Si -0.003 4.419 14.253", "Si -9.627 5.529 15.039", "Si -9.627 5.525 17.397", "Si -5.777 5.540 7.995", "Si -3.852 6.652 8.755", "Si -3.852 6.646 11.109", "Si -1.927 1.089 11.896", "Si -1.927 1.085 14.253", "Si -0.003 2.195 15.039", "Si -0.003 2.191 17.397", "Si -0.002 2.207 7.995", "Si -9.627 3.318 8.755", "Si -9.627 3.312 11.110", "Si -7.702 4.423 11.896", "Si -7.702 4.419 14.253", "Si -5.777 5.529 15.039", "Si -5.777 5.525 17.396", "Si -1.927 5.540 7.995", "Si -0.002 6.652 8.755", "Si -0.002 6.646 11.110", "Si -9.627 1.089 11.896", "Si -9.627 1.085 14.253", "Si -7.702 2.195 15.039", "Si -7.702 2.191 17.397", "Si -7.702 2.207 7.995", "Si -5.777 3.318 8.755", "Si -5.777 3.312 11.109", "Si -3.852 4.423 11.896", "Si -3.852 4.419 14.253", "Si -1.927 5.529 15.039", "Si -1.928 5.524 17.397", "Si -9.627 5.540 7.995", "Si -7.702 6.652 8.755", "Si -7.702 6.646 11.109", "Si -5.777 1.089 11.896", "Si -5.777 1.085 14.253", "Si -3.852 2.195 15.040", "Si -3.852 2.191 17.397", "H -3.852 2.207 6.500", "H -5.777 5.540 6.500", "H -0.002 2.207 6.500", "H -1.927 5.540 6.500", "H -7.702 2.207 6.500", "H -9.627 5.540 6.500", "Si -7.702 6.635 18.183", "Si -7.702 6.631 20.540", "Si -5.777 1.074 21.326", "Si -5.777 1.070 23.684", "Si -3.851 2.179 24.472", "Si -3.851 2.175 26.831", "Si -1.925 3.284 27.621", "Si -1.924 3.279 29.981", "Si 0.004 4.394 30.771", "Si -11.539 4.393 33.133", "Si -9.615 5.519 33.952", "Si -9.627 3.301 18.183", "Si -9.627 3.297 20.540", "Si -7.703 4.408 21.327", "Si -7.704 4.404 23.685", "Si -5.777 5.514 24.467", "Si -5.777 5.509 26.823", "Si -3.851 6.616 27.610", "Si -3.850 6.608 29.966", "Si -1.942 1.057 30.776", "Si -1.953 1.049 33.141", "Si 0.000 2.147 33.860", "Si -3.852 6.635 18.182", "Si -3.853 6.630 20.540", "Si -1.928 1.072 21.326", "Si -1.929 1.067 23.684", "Si -0.005 2.177 24.469", "Si -0.006 2.171 26.826", "Si -9.632 3.282 27.608", "Si -9.634 3.276 29.962", "Si -7.717 4.388 30.742", "Si -7.726 4.386 33.095", "Si -5.800 5.490 33.830", "Si -5.777 3.302 18.183", "Si -5.777 3.298 20.541", "Si -3.852 4.407 21.327", "Si -3.851 4.403 23.685", "Si -1.926 5.512 24.473", "Si -1.924 5.507 26.831", "Si -0.005 6.621 27.628", "Si -0.005 6.619 29.991", "Si -9.616 1.056 30.761", "Si -9.601 1.056 33.121", "Si -7.660 2.169 33.891", "Si -0.003 6.635 18.183", "Si -0.003 6.630 20.540", "Si -9.628 1.073 21.326", "Si -9.628 1.068 23.683", "Si -7.704 2.179 24.467", "Si -7.705 2.174 26.823", "Si -5.781 3.285 27.606", "Si -5.785 3.281 29.960", "Si -3.858 4.380 30.748", "Si -3.864 4.368 33.101", "Si -1.943 5.473 33.883", "Si -1.927 3.301 18.183", "Si -1.927 3.296 20.541", "Si -0.003 4.407 21.327", "Si -0.002 4.402 23.685", "Si -9.629 5.514 24.474", "Si -9.629 5.510 26.834", "Si -7.700 6.620 27.612", "Si -7.696 6.616 29.969", "Si -5.766 1.061 30.747", "Si -5.752 1.060 33.101", "Si -3.867 2.178 33.982", "Si -9.608 5.521 36.344", "Si -7.639 -0.007 37.115", "Si -6.951 -0.052 39.418", "Si -0.013 2.095 36.195", "Si -9.594 3.217 36.851", "Si -9.608 3.187 39.135", "Si -5.817 5.487 36.163", "Si -3.903 6.565 36.942", "Si -4.335 6.084 39.184", "Si -7.605 2.176 36.253", "Si -5.792 3.370 37.217", "Si -5.982 4.201 39.527", "Si -1.959 5.430 36.228", "Si -0.075 6.554 37.040", "Si -0.489 6.509 39.362", "Si -3.883 2.185 36.387", "Si -1.878 3.214 37.075", "Si -1.465 3.092 39.383", "Pt -2.300 5.265 40.411", "Pt -11.103 1.701 40.481", "Pt -11.180 4.496 40.274", "Pt -1.723 0.755 42.190", "Si -10.027 6.392 41.382", "Si -0.925 4.777 42.452", "Si -3.075 2.366 40.935", "Pt -2.536 3.163 43.430", "Pt -11.073 6.275 43.600", "Pt -10.482 2.125 44.845", "Pt -1.793 5.397 45.136", "Si -9.821 4.526 44.544", "Si -1.192 2.918 45.481", "Si -3.062 0.546 44.104", "Si -0.095 2.467 42.759", "Pt -8.281 4.800 40.372", "Pt -5.227 1.336 40.470", "Pt -4.718 3.984 41.656", "Pt -7.609 0.552 41.910", "Si -3.901 6.458 41.647", "Si -6.941 4.788 42.402", "Si -8.968 2.427 41.285", "Pt -8.206 3.086 43.467", "Pt -5.358 6.225 43.523", "Pt -4.724 2.067 44.913", "Pt -7.555 5.384 45.150", "Si -4.067 4.538 44.557", "Si -6.956 2.919 45.561", "Si -8.841 0.473 44.016", "Si -5.951 2.148 42.805", "Pt -2.478 1.158 46.547", "Pt -11.125 4.328 46.629", "Pt -10.481 0.140 48.031", "Pt -1.800 3.454 48.199", "Si -9.838 2.607 47.628", "Si -1.174 0.973 48.625", "Si -3.079 5.241 47.151", "Si -0.178 0.328 45.985", "Pt -2.472 5.855 49.625", "Pt -11.104 2.452 49.676", "Pt -10.495 4.821 51.179", "Pt -1.780 1.503 51.172", "Si -9.821 0.681 50.695", "Si -1.231 5.729 51.818", "Si -3.085 3.313 50.243", "Si -0.193 5.005 49.117", "Pt -2.461 3.920 52.719", "Pt -11.122 0.528 52.673", "Pt -10.461 2.881 54.221", "Pt -1.799 6.273 54.267", "Si -9.849 5.413 53.706", "Si -1.187 3.741 54.781", "Si -3.072 1.388 53.234", "Si -0.204 3.002 52.306", "Pt -8.269 1.156 46.547", "Pt -5.337 4.373 46.639", "Pt -4.711 0.131 48.035", "Pt -7.574 3.476 48.182", "Si -4.054 2.616 47.614", "Si -6.973 0.978 48.618", "Si -8.885 5.240 47.133", "Si -5.983 0.302 45.994", "Pt -8.251 5.853 49.632", "Pt -5.331 2.438 49.654", "Pt -4.718 4.812 51.173", "Pt -7.555 1.508 51.166", "Si -4.046 0.677 50.688", "Si -7.005 5.729 51.817", "Si -8.861 3.320 50.239", "Si -5.976 5.006 49.134", "Pt -8.235 3.920 52.719", "Pt -5.348 0.528 52.673", "Pt -4.686 2.881 54.221", "Pt -7.574 6.273 54.267", "Si -4.074 5.413 53.706", "Si -6.962 3.741 54.781", "Si -8.847 1.388 53.234", "Si -5.978 3.001 52.304"], "doped": ["Si -3.852 2.207 8.073", "Si -1.927 3.318 8.832", "Si -1.951 3.311 11.187", "Si -0.028 4.421 11.974", "Si -0.047 4.416 14.331", "Si -9.674 5.526 15.117", "Si -9.693 5.521 17.475", "Si -5.777 5.540 8.073", "Si -3.852 6.652 8.832", "Si -3.875 6.645 11.187", "Si -1.953 1.088 11.974", "Si -1.972 1.082 14.331", "Si -0.050 2.192 15.117", "Si -0.069 2.187 17.474", "Si -0.002 2.207 8.073", "Si -9.626 3.318 8.832", "Si -9.650 3.311 11.187", "Si -7.728 4.421 11.974", "Si -7.747 4.416 14.331", "Si -5.825 5.526 15.117", "Si -5.844 5.521 17.474", "Si -1.927 5.540 8.073", "Si -0.002 6.652 8.832", "Si -0.026 6.645 11.187", "Si -9.653 1.088 11.974", "Si -9.671 1.082 14.331", "Si -7.749 2.192 15.117", "Si -7.768 2.187 17.475", "Si -7.702 2.207 8.073", "Si -5.777 3.318 8.832", "Si -5.800 3.311 11.187", "Si -3.878 4.421 11.974", "Si -3.897 4.416 14.331", "Si -1.975 5.526 15.117", "Si -1.994 5.521 17.474", "Si -9.626 5.540 8.073", "Si -7.702 6.652 8.832", "Si -7.725 6.645 11.187", "Si -5.803 1.088 11.974", "Si -5.822 1.082 14.331", "Si -3.900 2.192 15.117", "Si -3.919 2.187 17.475", "H -3.852 2.207 6.578", "H -5.777 5.540 6.578", "H -0.002 2.207 6.578", "H -1.927 5.540 6.578", "H -7.701 2.207 6.578", "H -9.626 5.540 6.578", "Si -7.771 6.631 18.261", "Si -7.790 6.626 20.619", "Si -5.867 1.069 21.405", "Si -5.886 1.064 23.762", "Si -3.964 2.174 24.553", "Si -3.983 2.170 26.913", "Si -2.059 3.280 27.702", "Si -2.078 3.277 30.064", "Si -0.147 4.391 30.846", "Si -11.718 4.389 33.208", "Si -9.808 5.498 34.066", "Si -9.696 3.297 18.261", "Si -9.715 3.291 20.618", "Si -7.793 4.403 21.404", "Si -7.812 4.398 23.762", "Si -5.888 5.508 24.545", "Si -5.906 5.503 26.900", "Si -3.983 6.610 27.690", "Si -4.001 6.603 30.046", "Si -2.089 1.053 30.849", "Si -2.117 1.048 33.211", "Si -0.154 2.145 33.925", "Si -3.921 6.631 18.261", "Si -3.940 6.625 20.618", "Si -2.019 1.068 21.405", "Si -2.038 1.062 23.763", "Si -0.116 2.172 24.549", "Si -0.136 2.167 26.906", "Si -9.763 3.274 27.692", "Si -9.783 3.265 30.050", "Si -7.874 4.388 30.833", "Si -7.901 4.388 33.193", "Si -5.983 5.501 33.942", "Si -5.846 3.297 18.261", "Si -5.865 3.292 20.619", "Si -3.942 4.402 21.405", "Si -3.960 4.397 23.763", "Si -2.038 5.506 24.550", "Si -2.055 5.501 26.908", "Si -0.137 6.614 27.700", "Si -0.155 6.613 30.062", "Si -9.768 1.038 30.841", "Si -9.768 1.035 33.204", "Si -7.841 2.166 33.960", "Si -0.072 6.631 18.261", "Si -0.091 6.625 20.618", "Si -9.718 1.067 21.405", "Si -9.738 1.062 23.762", "Si -7.816 2.173 24.544", "Si -7.836 2.168 26.900", "Si -5.917 3.281 27.686", "Si -5.942 3.277 30.042", "Si -4.020 4.376 30.830", "Si -4.058 4.362 33.184", "Si -2.132 5.470 33.934", "Si -1.997 3.297 18.261", "Si -2.015 3.291 20.618", "Si -0.093 4.401 21.405", "Si -0.112 4.396 23.762", "Si -9.741 5.506 24.551", "Si -9.759 5.501 26.911", "Si -7.833 6.612 27.685", "Si -7.847 6.607 30.040", "Si -5.924 1.054 30.819", "Si -5.932 1.052 33.170", "Si -4.043 2.159 34.040", "Si -9.777 5.523 36.482", "Si -7.814 -0.005 37.268", "Si -7.503 0.841 39.506", "Si -0.139 2.149 36.258", "Si -9.732 3.197 37.098", "Si -9.104 2.640 39.384", "Si -5.999 5.496 36.280", "Si -4.075 6.550 37.098", "Si -4.600 5.944 39.311", "Si -7.789 2.159 36.313", "Si -5.966 3.351 37.253", "Si -6.110 3.992 39.602", "Si -2.165 5.435 36.270", "Si -0.326 6.631 37.087", "Si -1.328 7.025 39.279", "Si -4.078 2.151 36.429", "Si -2.070 3.205 37.064", "Si -1.668 2.766 39.336", "Pt -2.363 5.131 40.394", "Pt -11.129 1.658 40.376", "Y -11.114 4.780 39.258", "Pt -1.761 0.662 42.147", "Si -9.839 6.599 41.405", "Si -0.738 4.741 42.211", "Si -3.178 2.386 41.040", "Pt -2.328 3.205 43.336", "Pt -11.104 6.278 43.559", "Pt -10.444 2.057 44.991", "Pt -1.790 5.337 45.189", "Si -9.832 4.545 44.582", "Si -1.168 2.918 45.496", "Si -3.037 0.446 44.108", "Si -0.122 2.169 42.934", "Pt -8.339 4.777 40.394", "Pt -5.353 1.491 40.417", "Pt -4.692 4.014 41.898", "Pt -7.591 0.472 42.001", "Si -3.972 6.526 41.575", "Si -6.956 4.795 42.395", "Si -10.072 3.507 41.688", "Pt -8.294 3.083 43.400", "Pt -5.326 6.244 43.550", "Pt -4.662 2.049 44.845", "Pt -7.564 5.361 45.106", "Si -4.019 4.478 44.496", "Si -6.940 2.890 45.463", "Si -8.858 0.494 44.020", "Si -6.039 2.155 42.827", "Pt -2.454 1.153 46.503", "Pt -11.112 4.341 46.659", "Pt -10.445 0.112 48.064", "Pt -1.790 3.434 48.221", "Si -9.808 2.589 47.625", "Si -1.167 0.968 48.605", "Si -3.090 5.194 47.165", "Si -0.178 0.256 46.037", "Pt -2.463 5.863 49.619", "Pt -11.091 2.429 49.675", "Pt -10.484 4.811 51.177", "Pt -1.779 1.500 51.181", "Si -9.807 0.664 50.694", "Si -1.223 5.724 51.812", "Si -3.086 3.303 50.247", "Si -0.194 4.993 49.138", "Pt -2.461 3.920 52.719", "Pt -11.122 0.528 52.674", "Pt -10.461 2.881 54.221", "Pt -1.799 6.273 54.267", "Si -9.849 5.413 53.706", "Si -1.187 3.741 54.781", "Si -3.072 1.388 53.234", "Si -0.203 3.002 52.305", "Pt -8.213 1.133 46.544", "Pt -5.333 4.320 46.586", "Pt -4.686 0.117 47.999", "Pt -7.561 3.454 48.172", "Si -4.040 2.590 47.600", "Si -6.943 0.951 48.621", "Si -8.846 5.228 47.138", "Si -5.954 0.273 45.970", "Pt -8.227 5.839 49.642", "Pt -5.323 2.429 49.640", "Pt -4.710 4.809 51.168", "Pt -7.549 1.513 51.172", "Si -4.043 0.673 50.688", "Si -6.995 5.720 51.815", "Si -8.847 3.315 50.228", "Si -5.956 4.993 49.110", "Pt -8.235 3.920 52.719", "Pt -5.348 0.528 52.674", "Pt -4.686 2.881 54.221", "Pt -7.573 6.273 54.267", "Si -4.074 5.413 53.706", "Si -6.962 3.741 54.781", "Si -8.847 1.388 53.234", "Si -5.973 3.006 52.304"]}, "notes_on_the_results": {"warnings": ["At the interface r²SCAN puts Y 0.63 eV lower in place of Si, so the main values aren't those of its lowest site.", "Inside PtSi, r²SCAN puts Y 1.23 eV lower in place of Si, so the main value from there isn't counted from its lowest site.", "In r²SCAN the segregation energy from PtSi changes by −0.23 eV at the lower density, so the main value isn't a lone dopant's."]}, "run_times": ["r²SCAN relaxation in our DFT code, 38 runs (210 to 211 atoms): 214 to 796 s each on 16 vCPUs (AMD EPYC, Intel Xeon).", "search of the dopant's sites with the learned potential PET-MAD (210 atoms): 1,167 s on 16 vCPUs (AMD EPYC).", "r²SCAN single point in our DFT code, 21 runs (2 to 210 atoms): 3 to 974 s each on 16 vCPUs (AMD EPYC, Intel Xeon).", "run in our DFT code that needed a larger machine (210 atoms): 349 s on 16 vCPUs (AMD EPYC).", "r²SCAN relaxation in our DFT code, 4 runs (210 to 420 atoms): 394 to 1,017 s each on 32 vCPUs (AMD EPYC).", "r²SCAN single point in our DFT code, 4 runs (210 to 420 atoms): 412 to 687 s each on 32 vCPUs (AMD EPYC).", "HSE06 single point in our DFT code, 4 runs (210 atoms): 312 to 429 s each on 32 vCPUs (AMD EPYC).", "HSE06 single point in our DFT code, 5 runs (2 to 210 atoms): 7 to 260 s each on 16 vCPUs (AMD EPYC).", "HSE06 single point in our DFT code (8 atoms): 89 s on 16 vCPUs (AMD EPYC).", "r²SCAN band edges of a bulk crystal in our DFT code, 2 runs (2 atoms): 5 s each on 16 vCPUs (AMD EPYC).", "HSE06 band edges of a bulk crystal in our DFT code (2 atoms): 7 s on 16 vCPUs (AMD EPYC)."]}